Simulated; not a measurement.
{"formula": "TeI", "space_group": "C2/m", "property": "effective masses", "method": {"name": "r²SCAN+rVV10 without spin–orbit coupling or phonons, as the bare bands' conductivity masses, averaged over each edge's carriers at 300 K", "program": "The DFT code and BoltzTraP2 26.3.1", "known_error": "In our tests against HSE06 with spin–orbit coupling, r²SCAN's mean masses were 8% off for the electrons of 12 semiconductors and 13% off for the holes of nine, which were mostly too light."}, "notes": ["A carrier's mass is the harmonic mean over directions.", "The distance to the next band is the least at one k-point, among the states within 0.1 eV of the edge.", "Spin–orbit coupling on its heavy atoms can change the masses markedly.", "Coordinates of k are in the reciprocal axes of the conventional cell.", "The remaining notes are on the crystal's structure and ground state.", "With spin–orbit coupling a gap in r²SCAN+rVV10 is usually too narrow, so it needn't be nearer the real one than the gap without."], "caution": "The crystal's structure or ground state is in some doubt; see the notes after the results.", "structure": {"cell": {"a": 15.622, "b": 4.199, "c": 12.144, "beta": 128.93}, "sites": [["Te", "4i", 0.0813, 0, 0.3433], ["Te", "4i", 0.302, 0, 0.6833], ["I", "4i", 0.1049, 0, 0.9403], ["I", "4i", 0.3431, 0, 0.3122]], "relaxed_in": "r²SCAN+rVV10", "starting_structure": "a measured one from the Crystallography Open Database"}, "values": {"electron_mass_mₑ": 0.35, "electron_masses_by_direction_mₑ": {"along b": 0.17, "along a": 0.4, "normal to the ab plane": 5.9}, "electron_density_of_states_mass_mₑ": 0.72, "effective_density_of_conduction_states_at_300_K_per_cm3": 1.5e+19, "conduction_bottom_at": "zone-boundary point k = (1, 0, 0)", "distance_to_the_next_conduction_band_eV": 0.06, "hole_mass_mₑ": 1.3, "hole_masses_by_direction_mₑ": {"at 12° from the normal to the bc plane": 0.93, "at 12° from c": 1.3, "along b": 2.1}, "hole_density_of_states_mass_mₑ": 2.4, "effective_density_of_valence_states_at_300_K_per_cm3": 9.5e+19, "valence_top_at": "near k = (0, 0.03, 0.33)", "distance_to_the_next_valence_band_eV": 0.13}, "ground_state": {"method": "r²SCAN+rVV10", "program": "dft", "energy_above_hull_meV_per_atom": 0, "magnetic_order": "none"}, "notes_on_the_results": {"notes": ["The remaining notes are on the crystal's structure and ground state.", "At its size, the gap in r²SCAN+rVV10 is typically 20 to 40% too narrow, by our tests, and can be under half the real one."]}, "run_times": {"this_property": ["r²SCAN+rVV10 single point with band energies, 6 runs (8 atoms, 81 k-points): from 9 s (bands at 55 k-points) to 17 s (bands at 320 k-points) on 16 vCPUs (AMD EPYC), summing to 84 s.", "r²SCAN+rVV10 single point with band energies (8 atoms, 81 k-points, bands at 1 k-point): 15 s on 4 vCPUs (AMD EPYC).", "BoltzTraP2, band interpolation and Boltzmann transport (8 atoms, 7 bands, 730 irreducible k-points): 25 s on 4 vCPUs (Intel Xeon).", "Together these used 25 vCPU-minutes."]}}